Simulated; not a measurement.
{"series": "Fluorite oxides with 2 Al on cation sites and 1 W on cation sites, in a cell of 32 formula units, stress-free", "what_changes": "the host", "about": "These values are gathered from the members' own records, and the series may have further members that aren't given here. A pair of members is compared in the methods that have both. The methods disagree on it if two put it in opposite orders, each by more than any stated margin, and it's otherwise too close to tell if one is within that margin. Signs are counted likewise. A percentage is null where the mean size is within the margin. Agreement between methods doesn't show that they're right.", "quantities": [{"quantity": "the monoclinic (P2₁/c) phase's energy over the polar phase's, in meV per formula unit", "methods_and_checks": ["DFT, from structures that the learned potential PET-MAD proposed. Each semilocal functional has its own relaxations, and any other method is a single point on those of r²SCAN+rVV10. The nearest checks against measurements follow, for r²SCAN+rVV10. The tetragonal phase's energy over the monoclinic's at 0 K, against the heats of that change in hot HfO2 and ZrO2: 28% too high on 2 values (mark 30%); the change is 98% off. This missed our marks. Whether the dopants with which one lab found a high remanent polarisation (Y, La, Sr, Ba, Nd, Sm and Er) favour polar over monoclinic HfO2, at 6.25%, more than those with a low one (Al, Ga, In, Mg, Co and Ni): 42 of 42 pairs go the right way. This met our marks. The order within either group wasn't tested. Which way HfO2's phases move with more Y, Sr, Ba, Mg or Ce, against experiment: 5 of 6 go the right way. This met our marks. The wrong one is Mg's."], "members": [{"member": "Hf0.5Zr0.5O2", "r²SCAN+rVV10": -32.7, "r²SCAN": -47.1, "PBEsol": -49.8, "LDA": -38.2, "HSE06": -61.0}, {"member": "HfO2", "r²SCAN+rVV10": -40.8, "r²SCAN": -57.1, "PBEsol": -56.1, "LDA": -46.0, "HSE06": -65.8}, {"member": "ZrO2", "r²SCAN+rVV10": -27.8, "r²SCAN": -40.3, "PBEsol": -46.5, "LDA": -34.4, "HSE06": -53.2}], "agreement": {"margin": 2.0, "all methods": {"on_each_member's_sign": {"agree": 3, "disagree": 0}, "on_each_pair's_order": {"agree": 3, "disagree": 0}}, "r²SCAN against r²SCAN+rVV10": {"on_each_member's_sign": {"agree": 3, "disagree": 0}, "on_each_pair's_order": {"agree": 3, "disagree": 0}, "mean_difference": -14.4, "mean_absolute_difference_as_percent_of_the_mean_size": 42.6, "mean_absolute_difference_in_changes_between_members_as_percent_of_their_mean_size": 29.2}, "PBEsol against r²SCAN+rVV10": {"on_each_member's_sign": {"agree": 3, "disagree": 0}, "on_each_pair's_order": {"agree": 3, "disagree": 0}, "mean_difference": -17.0, "mean_absolute_difference_as_percent_of_the_mean_size": 50.4, "mean_absolute_difference_in_changes_between_members_as_percent_of_their_mean_size": 26.2}, "LDA against r²SCAN+rVV10": {"on_each_member's_sign": {"agree": 3, "disagree": 0}, "on_each_pair's_order": {"agree": 3, "disagree": 0}, "mean_difference": -5.77, "mean_absolute_difference_as_percent_of_the_mean_size": 17.1, "mean_absolute_difference_in_changes_between_members_as_percent_of_their_mean_size": 10.8}, "HSE06 against r²SCAN+rVV10": {"on_each_member's_sign": {"agree": 3, "disagree": 0}, "on_each_pair's_order": {"agree": 3, "disagree": 0}, "mean_difference": -26.2, "mean_absolute_difference_as_percent_of_the_mean_size": 77.7, "mean_absolute_difference_in_changes_between_members_as_percent_of_their_mean_size": 25.4}}}, {"quantity": "the tetragonal (P4₂/nmc) phase's energy over the polar phase's, in meV per formula unit", "methods_and_checks": ["DFT, from structures that the learned potential PET-MAD proposed. Each semilocal functional has its own relaxations, and any other method is a single point on those of r²SCAN+rVV10. The nearest checks against measurements follow, for r²SCAN+rVV10. The tetragonal phase's energy over the monoclinic's at 0 K, against the heats of that change in hot HfO2 and ZrO2: 28% too high on 2 values (mark 30%); the change is 98% off. This missed our marks. Whether the dopants with which one lab found a high remanent polarisation (Y, La, Sr, Ba, Nd, Sm and Er) favour polar over monoclinic HfO2, at 6.25%, more than those with a low one (Al, Ga, In, Mg, Co and Ni): 42 of 42 pairs go the right way. This met our marks. The order within either group wasn't tested. Which way HfO2's phases move with more Y, Sr, Ba, Mg or Ce, against experiment: 5 of 6 go the right way. This met our marks. The wrong one is Mg's."], "members": [{"member": "Hf0.5Zr0.5O2", "note": "Its own record lists a doubt. The cell that is listed as tetragonal is so only on average. It has distorted with the cell's own period, and only 52% of the Hf and Zr that could have eight bonds keep them. An undistorted tetragonal phase would lie higher.", "r²SCAN+rVV10": 4.3, "r²SCAN": 2.7, "PBEsol": 8.1, "LDA": 6.8, "HSE06": -2.0}, {"member": "HfO2", "note": "Its own record lists a doubt. The cell that is listed as tetragonal is so only on average. It has distorted with the cell's own period, and only 31% of the Hf and Zr that could have eight bonds keep them. An undistorted tetragonal phase would lie higher.", "r²SCAN+rVV10": 19.3, "r²SCAN": 14.1, "PBEsol": 18.4, "LDA": 19.9, "HSE06": 9.9}, {"member": "ZrO2", "note": "Its own record lists a doubt. The cell that is listed as tetragonal is so only on average. It has distorted with the cell's own period, and only 66% of the Hf and Zr that could have eight bonds keep them. An undistorted tetragonal phase would lie higher.", "r²SCAN+rVV10": -13.9, "r²SCAN": -12.7, "PBEsol": -8.9, "LDA": -13.9, "HSE06": -11.5}], "agreement": {"margin": 2.0, "all methods": {"on_each_member's_sign": {"agree": 2, "disagree": 0, "too_close_to_tell": 1}, "on_each_pair's_order": {"agree": 3, "disagree": 0}}, "r²SCAN against r²SCAN+rVV10": {"on_each_member's_sign": {"agree": 3, "disagree": 0}, "on_each_pair's_order": {"agree": 3, "disagree": 0}, "mean_difference": -1.87, "mean_absolute_difference_as_percent_of_the_mean_size": 21.3, "mean_absolute_difference_in_changes_between_members_as_percent_of_their_mean_size": 19.3}, "PBEsol against r²SCAN+rVV10": {"on_each_member's_sign": {"agree": 3, "disagree": 0}, "on_each_pair's_order": {"agree": 3, "disagree": 0}, "mean_difference": 2.63, "mean_absolute_difference_as_percent_of_the_mean_size": 25.9, "mean_absolute_difference_in_changes_between_members_as_percent_of_their_mean_size": 17.8}, "LDA against r²SCAN+rVV10": {"on_each_member's_sign": {"agree": 3, "disagree": 0}, "on_each_pair's_order": {"agree": 3, "disagree": 0}, "mean_difference": 1.03, "mean_absolute_difference_as_percent_of_the_mean_size": 8.3, "mean_absolute_difference_in_changes_between_members_as_percent_of_their_mean_size": 7.5}, "HSE06 against r²SCAN+rVV10": {"on_each_member's_sign": {"agree": 2, "disagree": 0, "too_close_to_tell": 1}, "on_each_pair's_order": {"agree": 3, "disagree": 0}, "mean_difference": -4.43, "mean_absolute_difference_as_percent_of_the_mean_size": 48.3, "mean_absolute_difference_in_changes_between_members_as_percent_of_their_mean_size": 35.5}}}, {"quantity": "the polar phase's gap, in eV", "methods_and_checks": ["DFT, from structures that the learned potential PET-MAD proposed. Each semilocal functional has its own relaxations, and any other method is a single point on those of r²SCAN+rVV10. The gap counts a defect's level. The nearest checks against measurements follow. The HSE06 gap, against a film of Hf0.5Zr0.5O2: 6% too high on 1 value (mark 10%). This met our marks."], "members": [{"member": "Hf0.5Zr0.5O2", "r²SCAN+rVV10": 2.96, "r²SCAN": 3.03, "PBEsol": 2.61, "LDA": 2.59, "HSE06": 4.02}, {"member": "HfO2", "r²SCAN+rVV10": 2.94, "r²SCAN": 2.96, "PBEsol": 2.59, "LDA": 2.57, "HSE06": 4.01}, {"member": "ZrO2", "r²SCAN+rVV10": 3.07, "r²SCAN": 3.13, "PBEsol": 2.68, "LDA": 2.62, "HSE06": 4.12}], "agreement": {"margin": 0.03, "all methods": {"on_each_member's_sign": {"agree": 3, "disagree": 0}, "on_each_pair's_order": {"agree": 1, "disagree": 0, "too_close_to_tell": 2}}, "r²SCAN against r²SCAN+rVV10": {"on_each_member's_sign": {"agree": 3, "disagree": 0}, "on_each_pair's_order": {"agree": 2, "disagree": 0, "too_close_to_tell": 1}, "mean_difference": 0.05, "mean_absolute_difference_as_percent_of_the_mean_size": 1.7, "mean_absolute_difference_in_changes_between_members_as_percent_of_their_mean_size": 38.5}, "PBEsol against r²SCAN+rVV10": {"on_each_member's_sign": {"agree": 3, "disagree": 0}, "on_each_pair's_order": {"agree": 2, "disagree": 0, "too_close_to_tell": 1}, "mean_difference": -0.363, "mean_absolute_difference_as_percent_of_the_mean_size": 12.2, "mean_absolute_difference_in_changes_between_members_as_percent_of_their_mean_size": 30.8}, "LDA against r²SCAN+rVV10": {"on_each_member's_sign": {"agree": 3, "disagree": 0}, "on_each_pair's_order": {"agree": 1, "disagree": 0, "too_close_to_tell": 2}, "mean_difference": -0.397, "mean_absolute_difference_as_percent_of_the_mean_size": 13.3, "mean_absolute_difference_in_changes_between_members_as_percent_of_their_mean_size": 61.5}, "HSE06 against r²SCAN+rVV10": {"on_each_member's_sign": {"agree": 3, "disagree": 0}, "on_each_pair's_order": {"agree": 2, "disagree": 0, "too_close_to_tell": 1}, "mean_difference": 1.06, "mean_absolute_difference_as_percent_of_the_mean_size": 35.5, "mean_absolute_difference_in_changes_between_members_as_percent_of_their_mean_size": 15.4}}}, {"quantity": "the barrier to uniform reversal by the tetragonal structure, in meV per formula unit", "methods_and_checks": ["DFT, from structures that the learned potential PET-MAD proposed. Each semilocal functional has its own relaxations, and any other method is a single point on those of r²SCAN+rVV10. A barrier is its top over the starting state, so it leaves out the larger climb from any lower structure on the way. Barriers have no measured values. The nearest checks against measurements follow, for r²SCAN+rVV10. The steepest slope of a uniform reversal's energy against its polarisation, on the route where it's least, against the coercive fields along c of (111) HfO2 films with Ce, Y or Zr: 7.7 times as large on 5 values (mark 50%). This missed our marks. Films switch by nuclei and moving walls."], "members": [{"member": "Hf0.5Zr0.5O2", "r²SCAN+rVV10": 33.6, "r²SCAN": 30.6, "PBEsol": 34.1, "LDA": 36.4, "HSE06": 26.3}, {"member": "HfO2", "r²SCAN+rVV10": 46.1, "r²SCAN": 39.7, "PBEsol": 47.2, "LDA": 49.6, "HSE06": 35.9}, {"member": "ZrO2", "r²SCAN+rVV10": 25.2, "r²SCAN": 24.7, "PBEsol": 25.8, "LDA": 26.0, "HSE06": 24.7}], "agreement": {"margin": 2.0, "all methods": {"on_each_member's_sign": {"agree": 3, "disagree": 0}, "on_each_pair's_order": {"agree": 2, "disagree": 0, "too_close_to_tell": 1}}, "r²SCAN against r²SCAN+rVV10": {"on_each_member's_sign": {"agree": 3, "disagree": 0}, "on_each_pair's_order": {"agree": 3, "disagree": 0}, "mean_difference": -3.3, "mean_absolute_difference_as_percent_of_the_mean_size": 9.4, "mean_absolute_difference_in_changes_between_members_as_percent_of_their_mean_size": 28.2}, "PBEsol against r²SCAN+rVV10": {"on_each_member's_sign": {"agree": 3, "disagree": 0}, "on_each_pair's_order": {"agree": 3, "disagree": 0}, "mean_difference": 0.733, "mean_absolute_difference_as_percent_of_the_mean_size": 2.1, "mean_absolute_difference_in_changes_between_members_as_percent_of_their_mean_size": 2.9}, "LDA against r²SCAN+rVV10": {"on_each_member's_sign": {"agree": 3, "disagree": 0}, "on_each_pair's_order": {"agree": 3, "disagree": 0}, "mean_difference": 2.37, "mean_absolute_difference_as_percent_of_the_mean_size": 6.8, "mean_absolute_difference_in_changes_between_members_as_percent_of_their_mean_size": 12.9}, "HSE06 against r²SCAN+rVV10": {"on_each_member's_sign": {"agree": 3, "disagree": 0}, "on_each_pair's_order": {"agree": 2, "disagree": 0, "too_close_to_tell": 1}, "mean_difference": -6.0, "mean_absolute_difference_as_percent_of_the_mean_size": 17.2, "mean_absolute_difference_in_changes_between_members_as_percent_of_their_mean_size": 46.4}}}, {"quantity": "the barrier to uniform reversal across the cation planes, in meV per formula unit", "methods_and_checks": ["DFT, from structures that the learned potential PET-MAD proposed. Each semilocal functional has its own relaxations, and any other method is a single point on those of r²SCAN+rVV10. A barrier is its top over the starting state, so it leaves out the larger climb from any lower structure on the way. Barriers have no measured values. The nearest checks against measurements follow, for r²SCAN+rVV10. The steepest slope of a uniform reversal's energy against its polarisation, on the route where it's least, against the coercive fields along c of (111) HfO2 films with Ce, Y or Zr: 7.7 times as large on 5 values (mark 50%). This missed our marks. Films switch by nuclei and moving walls."], "members": [{"member": "Hf0.5Zr0.5O2", "r²SCAN+rVV10": 152.2, "r²SCAN": 161.2, "PBEsol": 151.6, "LDA": 144.9, "HSE06": 183.3}, {"member": "HfO2", "r²SCAN+rVV10": 165.9, "r²SCAN": 175.0, "PBEsol": 164.1, "LDA": 159.0, "HSE06": 195.6}, {"member": "ZrO2", "r²SCAN+rVV10": 136.1, "r²SCAN": 151.5, "PBEsol": 136.6, "LDA": 128.8, "HSE06": 173.1}], "agreement": {"margin": 2.0, "all methods": {"on_each_member's_sign": {"agree": 3, "disagree": 0}, "on_each_pair's_order": {"agree": 3, "disagree": 0}}, "r²SCAN against r²SCAN+rVV10": {"on_each_member's_sign": {"agree": 3, "disagree": 0}, "on_each_pair's_order": {"agree": 3, "disagree": 0}, "mean_difference": 11.2, "mean_absolute_difference_as_percent_of_the_mean_size": 7.4, "mean_absolute_difference_in_changes_between_members_as_percent_of_their_mean_size": 21.5}, "PBEsol against r²SCAN+rVV10": {"on_each_member's_sign": {"agree": 3, "disagree": 0}, "on_each_pair's_order": {"agree": 3, "disagree": 0}, "mean_difference": -0.633, "mean_absolute_difference_as_percent_of_the_mean_size": 0.6, "mean_absolute_difference_in_changes_between_members_as_percent_of_their_mean_size": 7.7}, "LDA against r²SCAN+rVV10": {"on_each_member's_sign": {"agree": 3, "disagree": 0}, "on_each_pair's_order": {"agree": 3, "disagree": 0}, "mean_difference": -7.17, "mean_absolute_difference_as_percent_of_the_mean_size": 4.7, "mean_absolute_difference_in_changes_between_members_as_percent_of_their_mean_size": 1.3}, "HSE06 against r²SCAN+rVV10": {"on_each_member's_sign": {"agree": 3, "disagree": 0}, "on_each_pair's_order": {"agree": 3, "disagree": 0}, "mean_difference": 32.6, "mean_absolute_difference_as_percent_of_the_mean_size": 21.5, "mean_absolute_difference_in_changes_between_members_as_percent_of_their_mean_size": 24.5}}}, {"quantity": "the barrier on the lowest free path found, in meV per formula unit", "methods_and_checks": ["DFT, from structures that the learned potential PET-MAD proposed. Each semilocal functional has its own relaxations, and any other method is a single point on those of r²SCAN+rVV10. A barrier is its top over the starting state, so it leaves out the larger climb from any lower structure on the way. On a free path the rows of atoms needn't reverse in step, so its barrier depends on the cell's size. The main method is r²SCAN+rVV10. The other methods have only the saddle that is highest in the main one. Barriers have no measured values. The nearest checks against measurements follow, for r²SCAN+rVV10. The steepest slope of a uniform reversal's energy against its polarisation, on the route where it's least, against the coercive fields along c of (111) HfO2 films with Ce, Y or Zr: 7.7 times as large on 5 values (mark 50%). This missed our marks. Films switch by nuclei and moving walls."], "members": [{"member": "Hf0.5Zr0.5O2", "note": "Its own record lists a doubt. On the free path HSE06 has only a point at the r²SCAN+rVV10 top, and is much lower there. Its own top may lie elsewhere on that path and be higher. The free path's top lies at 0.66 eV a cell in PET-MAD and 0.51 in r²SCAN+rVV10, where an atom has moved 0.56 Å from the path. So the search is a poor guide here, and it wasn't tested that this saddle still joins the two states.", "r²SCAN": 10.4, "PBEsol": 19.3, "LDA": 23.8, "HSE06": 7.0}, {"member": "HfO2", "r²SCAN+rVV10": 38.9, "PBEsol": 38.2, "LDA": 42.0}, {"member": "ZrO2", "r²SCAN+rVV10": 8.8, "r²SCAN": 6.4, "PBEsol": 11.9, "LDA": 15.7, "HSE06": 6.2}]}, {"quantity": "the polarisation that reverses by the tetragonal structure, in μC/cm²", "methods_and_checks": ["DFT, from structures that the learned potential PET-MAD proposed. Each semilocal functional has its own relaxations, and any other method is a single point on those of r²SCAN+rVV10. The nearest checks against measurements follow, for r²SCAN+rVV10. The polarisation by the tetragonal route, against spontaneous ones inferred from Y-doped HfO2 films: 12% off on 3 values (mark 20%). This met our marks. That polarisation, against √3 times the remanent one of (111) HfO2 films with Ce, Y or Zr: 2.1 times as large on 5 values (mark 20%); the changes are 46% off; 2 of 2 go the right way. This missed our marks. A remanent value counts only the part of a film that is polar and switches."], "members": [{"member": "Hf0.5Zr0.5O2", "r²SCAN+rVV10": 47.9, "r²SCAN": 42.5, "PBEsol": 48.8, "LDA": 52.0}, {"member": "HfO2", "r²SCAN+rVV10": 48.7, "r²SCAN": 45.5, "PBEsol": 49.3, "LDA": 52.6}, {"member": "ZrO2", "r²SCAN+rVV10": 43.9, "r²SCAN": 40.8, "PBEsol": 45.6, "LDA": 51.2}], "agreement": {"margin": 0.3, "all methods": {"on_each_member's_sign": {"agree": 3, "disagree": 0}, "on_each_pair's_order": {"agree": 3, "disagree": 0}}, "r²SCAN against r²SCAN+rVV10": {"on_each_member's_sign": {"agree": 3, "disagree": 0}, "on_each_pair's_order": {"agree": 3, "disagree": 0}, "mean_difference": -3.9, "mean_absolute_difference_as_percent_of_the_mean_size": 8.3, "mean_absolute_difference_in_changes_between_members_as_percent_of_their_mean_size": 47.9}, "PBEsol against r²SCAN+rVV10": {"on_each_member's_sign": {"agree": 3, "disagree": 0}, "on_each_pair's_order": {"agree": 3, "disagree": 0}, "mean_difference": 1.07, "mean_absolute_difference_as_percent_of_the_mean_size": 2.3, "mean_absolute_difference_in_changes_between_members_as_percent_of_their_mean_size": 22.9}, "LDA against r²SCAN+rVV10": {"on_each_member's_sign": {"agree": 3, "disagree": 0}, "on_each_pair's_order": {"agree": 3, "disagree": 0}, "mean_difference": 5.1, "mean_absolute_difference_as_percent_of_the_mean_size": 10.9, "mean_absolute_difference_in_changes_between_members_as_percent_of_their_mean_size": 70.8}}}, {"quantity": "the polarisation that reverses across the cation planes, in μC/cm²", "methods_and_checks": ["DFT, from structures that the learned potential PET-MAD proposed. Each semilocal functional has its own relaxations, and any other method is a single point on those of r²SCAN+rVV10. The nearest checks against measurements follow, for r²SCAN+rVV10. The polarisation by the tetragonal route, against spontaneous ones inferred from Y-doped HfO2 films: 12% off on 3 values (mark 20%). This met our marks. That polarisation, against √3 times the remanent one of (111) HfO2 films with Ce, Y or Zr: 2.1 times as large on 5 values (mark 20%); the changes are 46% off; 2 of 2 go the right way. This missed our marks. A remanent value counts only the part of a film that is polar and switches."], "members": [{"member": "Hf0.5Zr0.5O2", "r²SCAN+rVV10": 77.6, "r²SCAN": 81.9, "PBEsol": 76.7, "LDA": 72.9}, {"member": "HfO2", "r²SCAN+rVV10": 77.0, "r²SCAN": 79.7, "PBEsol": 74.2, "LDA": 72.8}, {"member": "ZrO2", "r²SCAN+rVV10": 80.2, "r²SCAN": 85.0, "PBEsol": 78.7, "LDA": 73.0}], "agreement": {"margin": 0.3, "all methods": {"on_each_member's_sign": {"agree": 3, "disagree": 0}, "on_each_pair's_order": {"agree": 0, "disagree": 0, "too_close_to_tell": 3}}, "r²SCAN against r²SCAN+rVV10": {"on_each_member's_sign": {"agree": 3, "disagree": 0}, "on_each_pair's_order": {"agree": 3, "disagree": 0}, "mean_difference": 3.93, "mean_absolute_difference_as_percent_of_the_mean_size": 5.0, "mean_absolute_difference_in_changes_between_members_as_percent_of_their_mean_size": 65.6}, "PBEsol against r²SCAN+rVV10": {"on_each_member's_sign": {"agree": 3, "disagree": 0}, "on_each_pair's_order": {"agree": 3, "disagree": 0}, "mean_difference": -1.73, "mean_absolute_difference_as_percent_of_the_mean_size": 2.2, "mean_absolute_difference_in_changes_between_members_as_percent_of_their_mean_size": 59.4}, "LDA against r²SCAN+rVV10": {"on_each_member's_sign": {"agree": 3, "disagree": 0}, "on_each_pair's_order": {"agree": 0, "disagree": 0, "too_close_to_tell": 3}, "mean_difference": -5.37, "mean_absolute_difference_as_percent_of_the_mean_size": 6.9, "mean_absolute_difference_in_changes_between_members_as_percent_of_their_mean_size": 93.7}}}]}